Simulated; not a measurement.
{"material": "Mo₈P₅ on Si(001)", "family": "metallic compounds on silicon and germanium", "design": {"semiconductor": "Si", "face": "(001)", "contact": "Mo8P5"}, "name": "Mo₈P₅ on Si(001)", "semiconductor": "Si", "semiconductor_face": "(001)", "contact": "Mo8P5", "contact_structure": "relaxed from COD 1527600", "contact_space_group": "Pm", "spin": "none, so any magnetic order is left out", "terminating_element": null, "segregated_element": null, "method": "Periodic cells of alternating semiconductor and contact, each with two interfaces and its own orientation of the contact, which takes the strain. The learned potential PET-MAD chose each cell's endings and arrangement. Our DFT code then relaxed all but the semiconductor's middle in r²SCAN (PAW, 480 eV). A barrier joins r²SCAN's Fermi level to the bulk's HSE06 band edges through the electrostatic potential in that middle, with spin–orbit coupling in the valence edge. It and the interface energy are means of the cell's two interfaces. The interface energy is against the bulk semiconductor and the strained contact, whose strain energy is the learned potential's, at the chemical potentials given, which are in the middle of any range that is left free, and against the pure element for any added atoms. That with no reservoir has each cell at the potentials that favour it least, of those that the two crystals allow. A relaxation has settled once its forces are under 0.12 eV/Å and the next step promises under 0.03 eV, or once they are under 0.35 eV/Å and two steps have gained under 0.03 eV.", "check_against_measurements": {"summary": "This method failed its comparison with measurements on such contacts. Against published barriers of 12 compound contacts on Si and Ge, half of them sputtered nitrides and most with one reading, it was 0.30 eV off (root mean square). The difference between two contacts was 0.36 eV off, which is worse than the 0.26 eV of predicting none, and had the right sign in only 7 of 18 pairs that differ by 0.2 eV or more. Three of the nitrides, including the worst miss, had an amorphous layer at the interface, which the calculation lacks, but it fails without them too. SiGe and interface energies are unchecked. So these values are this method's, and aren't known to be a real contact's.", "properties": {}}, "notes": ["with one cell, the barrier is that of the arrangement found, and another search could give a different one", "every interface is clean and at 0 K; the search lets the outer 3 to 4 Å of each crystal mix, which for a reactive metal can take up most or all of the contact, as that may be only 11 Å thick", "the search is short and can miss the lowest arrangement, and the barriers have no image lowering or band bending", "the k-mesh is shifted to leave out the zone's centre, so states at a band's very edge aren't sampled; a negative barrier means that the Fermi level lies in the band, and its size is rough", "VASP supplied the band edges' small steps from the k-mesh to the true extrema, and the spin–orbit shift"], "electron_barrier_eV": 0.59, "hole_barrier_eV": 0.53, "hse06_band_gap_eV": 1.12, "interface_energy_J_per_m2": 1.15, "interface_energy_with_no_reservoir_J_per_m2": 1.49, "values_are": "means over the cells", "cells_without_a_result": 0, "barrier_standard_error_eV": 0.14, "barrier_standard_error_is": "from the 0.14 eV by which such a contact's cells usually scatter", "chemical_potentials_against_the_elements_eV": {"Si": 0.0, "Mo": -0.42, "P": -0.67}, "cells": [{"contact_face": "(001)", "contact_strains_percent": [5.3, -6.1], "area_angstrom2": 103.6, "formula": "Mo79P56Si123", "electron_barrier_eV": 0.59, "hole_barrier_eV": 0.53, "interface_energy_J_per_m2": 1.15, "rough_electron_barriers_at_the_semiconductors_upper_and_lower_faces_from_the_field_in_its_middle_eV": [0.72, 0.47], "k_mesh": [4, 2, 1], "largest_force_eV_per_angstrom": 0.1, "relaxation_settled": true, "thickest_mixed_layer_angstrom": 0.0, "contact_atoms": 135, "contact_atoms_over_3.6_angstrom_from_the_semiconductors": 101, "structure_from_the_learned_potential": {"lattice_angstrom": [[3.846, 7.693, 0.0], [-11.539, 3.846, 0.0], [-1.688, -1.029, 43.267]], "species": ["P", "Mo", "P", "Mo", "P", "P", "Mo", "P", "Mo", "Mo", "Mo", "Mo", "Mo", "Mo", "Mo", "P", "P", "P", "P", "P", "P", "Si", "Si", "Si", "Si", "Si", "Si", "Si", "Si", "Si", "Si", "Si", "Si", "Si", "Si", "Si", "Si", "Si", "Si", "Si", "Si", "Si", "Si", "Si", "Si", "Si", "Si", "Si", "Si", "Si", "Si", "Si", "Si", "Si", "Si", "Si", "Si", "Si", "Si", "Si", "Si", "Si", "Si", "Si", "Si", "Si", "Si", "Si", "Si", "Si", "Si", "Si", "Si", "Si", "Si", "Si", "Si", "Si", "Si", "Si", "Si", "Si", "Si", "Si", "Si", "Si", "Si", "Si", "Si", "Si", "Si", "Si", "Si", "Si", "Si", "Si", "Si", "Si", "Si", "Si", "Si", "Si", "Si", "Si", "Si", "Si", "Si", "Si", "Si", "Si", "Si", "Si", "Si", "Si", "Si", "Si", "Si", "Si", "Si", "Si", "Si", "Si", "Si", "Si", "Si", "Si", "Si", "Si", "Si", "Si", "Si", "Si", "Si", "Si", "Si", "Si", "Si", "Si", "Si", "Si", "Si", "Si", "Si", "Si", "P", "P", "P", "P", "P", "Mo", "Mo", "Mo", "Mo", "Mo", "Mo", "Mo", "Mo", "Mo", "P", "P", "P", "P", "P", "Mo", "Mo", "Mo", "Mo", "Mo", "Mo", "Mo", "Mo", "Mo", "Mo", "P", "P", "P", "P", "P", "Mo", "Mo", "Mo", "Mo", "Mo", "Mo", "Mo", "Mo", "Mo", "Mo", "P", "P", "P", "P", "P", "P", "P", "P", "P", "P", "Mo", "Mo", "Mo", "Mo", "Mo", "Mo", "Mo", "Mo", "Mo", "Mo", "P", "P", "P", "P", "P", "Mo", "Mo", "Mo", "Mo", "Mo", "Mo", "Mo", "Mo", "Mo", "Mo", "P", "P", "P", "P", "P", "Mo", "Mo", "Mo", "Mo", "Mo", "Mo", "Mo", "Mo", "Mo", "Mo", "P", "P", "P", "P", "P", "Mo", "Mo", "Mo", "Mo", "Mo", "Mo", "Mo", "Mo", "Mo", "Mo", "P", "P", "P", "P", "P"], "cartesian_positions_angstrom": [[-0.608, 1.11, -12.897], [1.682, 3.986, -12.838], [-5.882, 6.398, -12.719], [-1.622, 3.262, -12.863], [-9.0, 5.625, -12.736], [-2.777, 7.17, -12.722], [-3.755, 9.337, -12.74], [0.238, 7.98, -12.706], [-4.551, 2.447, -12.692], [-6.908, 8.545, -12.643], [-0.669, 5.812, -12.633], [-3.804, 5.058, -12.591], [-9.932, 3.431, -12.547], [2.32, 6.634, -12.509], [-6.951, 4.304, -12.374], [-0.02, 3.823, -11.157], [-5.406, 9.408, -10.988], [-6.207, 2.405, -10.966], [-0.05, 0.177, -10.932], [-8.619, 8.692, -10.937], [-3.117, 3.167, -10.878], [-7.553, 5.414, -10.262], [-3.798, 5.357, -10.135], [-0.179, 5.848, -10.149], [0.011, 2.048, -9.777], [1.88, 5.682, -9.02], [-5.733, 5.71, -8.848], [-9.423, 5.763, -8.82], [-2.079, 2.11, -8.852], [-5.056, 9.584, -8.753], [-2.64, 9.686, -8.748], [-2.0, 5.786, -8.733], [1.91, 7.701, -7.661], [-5.689, 7.666, -7.516], [-9.575, 3.812, -7.513], [-1.974, 7.76, -7.512], [-9.557, 7.709, -7.488], [-5.843, 3.847, -7.443], [-1.951, 3.889, -7.366], [-0.023, -0.006, -6.195], [0.039, 3.838, -6.111], [-7.727, 3.858, -6.07], [-7.635, 7.714, -6.142], [0.009, 7.698, -6.194], [-3.899, 3.839, -6.092], [-3.834, 7.682, -6.088], [0.0, 1.923, -4.76], [0.0, 5.77, -4.76], [-7.693, 5.77, -4.76], [-7.693, 9.616, -4.76], [-3.846, 1.923, -4.76], [-3.846, 5.77, -4.76], [-3.846, 9.616, -4.76], [-5.77, 9.616, -3.4], [-9.616, 5.77, -3.4], [-5.77, 1.923, -3.4], [-5.77, 5.77, -3.4], [1.923, 5.77, -3.4], [-1.923, 1.923, -3.4], [-1.923, 5.77, -3.4], [-9.616, 3.846, -2.04], [-9.616, 7.693, -2.04], [-5.77, 3.846, -2.04], [-5.77, 7.693, -2.04], [1.923, 7.693, -2.04], [-1.923, 3.846, -2.04], [-1.923, 7.693, -2.04], [-3.846, 7.693, -0.68], [-7.693, 3.846, -0.68], [0.0, 7.693, -0.68], [-3.846, 3.846, -0.68], [-7.693, 7.693, -0.68], [0.0, 0.0, -0.68], [0.0, 3.846, -0.68], [-3.846, 9.616, 0.68], [-7.693, 5.77, 0.68], [-3.846, 1.923, 0.68], [-3.846, 5.77, 0.68], [-7.693, 9.616, 0.68], [0.0, 1.923, 0.68], [0.0, 5.77, 0.68], [-1.923, 5.77, 2.04], [-5.77, 1.923, 2.04], [1.923, 5.77, 2.04], [-1.923, 1.923, 2.04], [-5.77, 5.77, 2.04], [-5.77, 9.616, 2.04], [-9.616, 5.77, 2.04], [-1.923, 7.693, 3.4], [-5.77, 3.846, 3.4], [1.923, 7.693, 3.4], [-1.923, 3.846, 3.4], [-5.77, 7.693, 3.4], [-9.616, 3.846, 3.4], [-9.616, 7.693, 3.4], [0.0, 3.846, 4.76], [0.0, 7.693, 4.76], [-7.693, 7.693, 4.76], [0.0, 0.0, 4.76], [-3.846, 3.846, 4.76], [-3.846, 7.693, 4.76], [-7.693, 3.846, 4.76], [-0.005, 5.767, 6.126], [-3.856, 1.924, 6.124], [-7.7, 9.609, 6.124], [0.004, 1.928, 6.121], [-3.856, 5.772, 6.128], [-3.846, 9.605, 6.12], [-7.68, 5.778, 6.12], [-1.926, 1.925, 7.473], [-9.599, 5.792, 7.474], [-5.77, 9.573, 7.478], [-1.933, 5.768, 7.487], [1.916, 5.746, 7.494], [-1.933, 9.606, 7.497], [-5.774, 5.798, 7.509], [-9.61, 3.833, 8.756], [1.86, 7.688, 8.818], [-5.754, 3.858, 8.829], [-1.863, 3.843, 8.844], [-1.997, 7.677, 8.873], [-9.563, 7.682, 8.902], [-5.801, 7.698, 8.941], [-7.696, 11.481, 10.06], [-3.804, 3.873, 10.157], [-7.711, 3.859, 10.141], [-0.077, 7.634, 10.204], [0.057, 3.829, 10.246], [-3.889, 7.727, 10.322], [-7.694, 7.732, 10.388], [-3.879, 1.916, 11.467], [0.062, 1.792, 11.447], [-3.806, 5.743, 11.619], [-3.944, 9.73, 11.622], [0.087, 5.744, 11.627], [-7.712, 9.767, 11.651], [-7.694, 5.698, 11.645], [-1.9, 1.476, 12.699], [-5.827, 2.699, 12.787], [-5.729, 5.08, 12.862], [-9.664, 5.091, 12.882], [-1.836, 5.626, 12.955], [-5.837, 10.325, 12.991], [1.944, 6.109, 13.079], [-2.011, 3.466, 13.704], [-3.784, 8.361, 14.265], [-0.644, 9.136, 14.312], [-7.056, 7.709, 14.499], [-10.153, 6.583, 14.665], [-7.568, 5.444, 14.766], [1.399, 7.95, 14.944], [-4.755, 6.356, 15.012], [-1.726, 7.162, 15.027], [-9.078, 8.685, 15.344], [-5.674, 9.302, 15.397], [-6.481, 2.298, 15.452], [-0.481, 3.978, 15.477], [-3.557, 3.186, 15.555], [3.481, 7.234, 15.845], [0.341, 6.119, 15.87], [-8.842, 3.845, 15.881], [-5.69, 4.452, 15.942], [-2.739, 5.336, 15.992], [-6.768, 7.064, 16.979], [-9.819, 6.297, 17.075], [-3.683, 7.84, 17.124], [-0.612, 8.597, 17.191], [-1.414, 1.62, 17.23], [-10.426, 3.646, 17.677], [-7.352, 4.436, 17.656], [1.863, 6.731, 17.676], [-4.325, 5.2, 17.767], [-1.208, 5.962, 17.741], [-0.32, 3.671, 17.813], [-8.764, 8.328, 17.718], [-3.401, 2.934, 17.883], [-5.707, 9.079, 17.788], [-2.634, 9.851, 17.838], [0.382, 1.953, 19.596], [-8.092, 6.587, 19.576], [-2.702, 1.19, 19.633], [-5.028, 7.362, 19.612], [-1.93, 8.121, 19.644], [-2.058, 3.849, 19.651], [1.03, 4.603, 19.606], [-5.17, 3.083, 19.652], [-7.461, 9.227, 19.596], [-4.376, 10.004, 19.627], [3.192, 7.608, 19.605], [-9.107, 4.541, 19.613], [0.137, 6.839, 19.617], [-6.064, 5.321, 19.641], [-2.956, 6.091, 19.644], [-0.309, 3.725, 21.416], [-8.788, 8.343, 21.408], [-3.406, 2.96, 21.433], [-5.728, 9.118, 21.413], [-2.653, 9.888, 21.435], [-10.474, 3.684, 21.563], [-7.399, 4.457, 21.57], [1.844, 6.757, 21.568], [-4.317, 5.224, 21.566], [-1.229, 5.989, 21.571], [-1.38, 1.702, 22.061], [-9.837, 6.31, 22.048], [-0.628, 8.63, 22.072], [-6.777, 7.085, 22.045], [-3.707, 7.858, 22.053], [3.428, 6.935, 23.367], [-8.886, 3.862, 23.363], [0.357, 6.163, 23.369], [-5.804, 4.629, 23.364], [-2.719, 5.397, 23.364], [-5.802, 9.358, 23.787], [-6.575, 2.443, 23.798], [-8.86, 8.576, 23.784], [-3.486, 3.208, 23.8], [-0.394, 3.956, 23.791], [-10.942, 4.944, 24.327], [-7.868, 5.715, 24.329], [1.356, 8.034, 24.321], [-4.799, 6.483, 24.323], [-1.734, 7.271, 24.311], [-1.545, 2.375, 24.947], [1.543, 3.139, 24.944], [-4.626, 1.608, 24.938], [-6.926, 7.758, 24.948], [-3.869, 8.53, 24.936], [-7.929, 10.261, 26.0], [-8.7, 3.338, 26.005], [0.526, 5.646, 25.972], [-5.638, 4.112, 26.009], [-2.542, 4.879, 25.989], [-5.459, 8.39, 26.705], [-2.394, 9.157, 26.681], [-8.528, 7.617, 26.704], [-3.154, 2.228, 26.708], [-0.066, 2.993, 26.702], [-10.702, 4.561, 26.728], [-7.642, 5.348, 26.731], [1.591, 7.638, 26.716], [-4.567, 6.124, 26.723], [-1.498, 6.885, 26.695], [-6.166, 10.502, 28.505], [-7.02, 3.597, 28.502], [2.258, 5.888, 28.524], [-3.926, 4.376, 28.447], [-0.789, 5.152, 28.453], [-0.912, 0.819, 28.553], [-9.366, 5.428, 28.604], [-0.19, 7.764, 28.536], [-6.292, 6.194, 28.583], [-3.198, 6.969, 28.575], [-7.207, 8.429, 28.648], [-4.114, 9.198, 28.633], [1.303, 3.826, 28.579], [-4.971, 2.312, 28.554], [-1.806, 3.095, 28.57]]}, "structure_relaxed_in_r2scan": {"lattice_angstrom": [[3.846, 7.693, 0.0], [-11.539, 3.846, 0.0], [-1.768, -0.758, 43.245]], "species": ["P", "Mo", "P", "Mo", "P", "P", "Mo", "P", "Mo", "Mo", "Mo", "Mo", "Mo", "Mo", "Mo", "P", "P", "P", "P", "P", "P", "Si", "Si", "Si", "Si", "Si", "Si", "Si", "Si", "Si", "Si", "Si", "Si", "Si", "Si", "Si", "Si", "Si", "Si", "Si", "Si", "Si", "Si", "Si", "Si", "Si", "Si", "Si", "Si", "Si", "Si", "Si", "Si", "Si", "Si", "Si", "Si", "Si", "Si", "Si", "Si", "Si", "Si", "Si", "Si", "Si", "Si", "Si", "Si", "Si", "Si", "Si", "Si", "Si", "Si", "Si", "Si", "Si", "Si", "Si", "Si", "Si", "Si", "Si", "Si", "Si", "Si", "Si", "Si", "Si", "Si", "Si", "Si", "Si", "Si", "Si", "Si", "Si", "Si", "Si", "Si", "Si", "Si", "Si", "Si", "Si", "Si", "Si", "Si", "Si", "Si", "Si", "Si", "Si", "Si", "Si", "Si", "Si", "Si", "Si", "Si", "Si", "Si", "Si", "Si", "Si", "Si", "Si", "Si", "Si", "Si", "Si", "Si", "Si", "Si", "Si", "Si", "Si", "Si", "Si", "Si", "Si", "Si", "Si", "P", "P", "P", "P", "P", "Mo", "Mo", "Mo", "Mo", "Mo", "Mo", "Mo", "Mo", "Mo", "P", "P", "P", "P", "P", "Mo", "Mo", "Mo", "Mo", "Mo", "Mo", "Mo", "Mo", "Mo", "Mo", "P", "P", "P", "P", "P", "Mo", "Mo", "Mo", "Mo", "Mo", "Mo", "Mo", "Mo", "Mo", "Mo", "P", "P", "P", "P", "P", "P", "P", "P", "P", "P", "Mo", "Mo", "Mo", "Mo", "Mo", "Mo", "Mo", "Mo", "Mo", "Mo", "P", "P", "P", "P", "P", "Mo", "Mo", "Mo", "Mo", "Mo", "Mo", "Mo", "Mo", "Mo", "Mo", "P", "P", "P", "P", "P", "Mo", "Mo", "Mo", "Mo", "Mo", "Mo", "Mo", "Mo", "Mo", "Mo", "P", "P", "P", "P", "P", "Mo", "Mo", "Mo", "Mo", "Mo", "Mo", "Mo", "Mo", "Mo", "Mo", "P", "P", "P", "P", "P"], "cartesian_positions_angstrom": [[-0.571, 0.917, -12.883], [1.76, 3.791, -12.85], [-5.829, 6.23, -12.711], [-1.648, 3.057, -12.774], [-8.977, 5.385, -12.765], [-2.718, 7.022, -12.686], [-3.784, 9.209, -12.682], [0.318, 7.78, -12.646], [-4.524, 2.276, -12.624], [-6.826, 8.438, -12.745], [-0.586, 5.567, -12.626], [-3.768, 4.904, -12.478], [-10.166, 3.322, -12.403], [2.37, 6.429, -12.518], [-6.961, 4.189, -12.318], [0.094, 3.582, -11.142], [-5.417, 9.268, -10.958], [-6.211, 2.29, -10.934], [-0.271, -0.327, -10.55], [-8.316, 7.892, -10.966], [-3.09, 3.01, -10.815], [-7.611, 5.686, -10.306], [-3.77, 5.379, -10.089], [-0.009, 5.653, -10.169], [-0.015, 1.77, -9.764], [2.133, 5.827, -9.136], [-5.746, 5.746, -8.85], [-9.452, 5.696, -8.782], [-2.057, 2.104, -8.781], [-5.076, 9.555, -8.721], [-2.646, 9.657, -8.715], [-1.89, 5.786, -8.766], [1.836, 7.7, -7.604], [-5.694, 7.655, -7.477], [-9.595, 3.782, -7.465], [-1.968, 7.739, -7.497], [-9.522, 7.755, -7.582], [-5.842, 3.859, -7.464], [-1.933, 3.926, -7.355], [-0.051, -0.007, -6.182], [0.076, 3.855, -6.139], [-7.717, 3.851, -6.064], [-7.657, 7.706, -6.145], [-0.021, 7.697, -6.154], [-3.898, 3.844, -6.099], [-3.831, 7.673, -6.079], [0.0, 1.923, -4.76], [0.0, 5.77, -4.76], [-7.693, 5.77, -4.76], [-7.693, 9.616, -4.76], [-3.846, 1.923, -4.76], [-3.846, 5.77, -4.76], [-3.846, 9.616, -4.76], [-5.77, 9.616, -3.4], [-9.616, 5.77, -3.4], [-5.77, 1.923, -3.4], [-5.77, 5.77, -3.4], [1.923, 5.77, -3.4], [-1.923, 1.923, -3.4], [-1.923, 5.77, -3.4], [-9.616, 3.846, -2.04], [-9.616, 7.693, -2.04], [-5.77, 3.846, -2.04], [-5.77, 7.693, -2.04], [1.923, 7.693, -2.04], [-1.923, 3.846, -2.04], [-1.923, 7.693, -2.04], [-3.846, 7.693, -0.68], [-7.693, 3.846, -0.68], [0.0, 7.693, -0.68], [-3.846, 3.846, -0.68], [-7.693, 7.693, -0.68], [0.0, 0.0, -0.68], [0.0, 3.846, -0.68], [-3.846, 9.616, 0.68], [-7.693, 5.77, 0.68], [-3.846, 1.923, 0.68], [-3.846, 5.77, 0.68], [-7.693, 9.616, 0.68], [0.0, 1.923, 0.68], [0.0, 5.77, 0.68], [-1.923, 5.77, 2.04], [-5.77, 1.923, 2.04], [1.923, 5.77, 2.04], [-1.923, 1.923, 2.04], [-5.77, 5.77, 2.04], [-5.77, 9.616, 2.04], [-9.616, 5.77, 2.04], [-1.923, 7.693, 3.4], [-5.77, 3.846, 3.4], [1.923, 7.693, 3.4], [-1.923, 3.846, 3.4], [-5.77, 7.693, 3.4], [-9.616, 3.846, 3.4], [-9.616, 7.693, 3.4], [0.0, 3.846, 4.76], [0.0, 7.693, 4.76], [-7.693, 7.693, 4.76], [0.0, 0.0, 4.76], [-3.846, 3.846, 4.76], [-3.846, 7.693, 4.76], [-7.693, 3.846, 4.76], [0.006, 5.765, 6.126], [-3.853, 1.927, 6.12], [-7.697, 9.614, 6.125], [0.011, 1.929, 6.118], [-3.857, 5.772, 6.127], [-3.846, 9.605, 6.119], [-7.683, 5.776, 6.117], [-1.922, 1.924, 7.462], [-9.596, 5.792, 7.474], [-5.767, 9.58, 7.478], [-1.928, 5.768, 7.475], [1.925, 5.745, 7.502], [-1.931, 9.613, 7.489], [-5.778, 5.794, 7.506], [-9.594, 3.839, 8.762], [1.868, 7.699, 8.812], [-5.77, 3.86, 8.833], [-1.86, 3.841, 8.827], [-1.98, 7.681, 8.848], [-9.552, 7.677, 8.906], [-5.807, 7.699, 8.923], [-7.69, 11.483, 10.048], [-3.804, 3.862, 10.136], [-7.711, 3.843, 10.17], [-0.068, 7.637, 10.191], [0.058, 3.827, 10.229], [-3.88, 7.738, 10.27], [-7.683, 7.714, 10.401], [-3.833, 1.916, 11.461], [0.076, 1.797, 11.433], [-3.783, 5.757, 11.55], [-3.918, 9.677, 11.654], [0.084, 5.742, 11.6], [-7.712, 9.769, 11.635], [-7.657, 5.681, 11.681], [-1.866, 1.5, 12.709], [-5.79, 2.736, 12.744], [-5.643, 5.085, 12.863], [-9.667, 5.08, 12.894], [-1.845, 5.681, 12.908], [-5.835, 10.319, 12.972], [1.925, 6.107, 13.039], [-2.028, 3.514, 13.651], [-3.79, 8.317, 13.954], [-0.665, 9.123, 14.294], [-7.129, 7.664, 14.526], [-10.16, 6.557, 14.667], [-7.504, 5.387, 14.694], [1.382, 7.949, 14.876], [-4.715, 6.37, 15.05], [-1.788, 7.158, 14.996], [-9.125, 8.753, 15.298], [-5.627, 9.204, 15.307], [-6.54, 2.262, 15.365], [-0.505, 3.999, 15.445], [-3.541, 3.171, 15.519], [3.466, 7.262, 15.761], [0.315, 6.131, 15.837], [-8.752, 3.724, 15.769], [-5.665, 4.4, 15.858], [-2.738, 5.324, 15.969], [-6.791, 7.098, 16.955], [-9.836, 6.359, 17.063], [-3.661, 7.86, 17.166], [-0.62, 8.641, 17.131], [-1.42, 1.649, 17.171], [-10.414, 3.687, 17.541], [-7.365, 4.458, 17.57], [1.855, 6.766, 17.628], [-4.348, 5.199, 17.713], [-1.221, 5.987, 17.706], [-0.317, 3.705, 17.771], [-8.744, 8.386, 17.661], [-3.386, 2.959, 17.846], [-5.678, 9.11, 17.708], [-2.599, 9.886, 17.782], [0.373, 1.943, 19.532], [-8.121, 6.587, 19.529], [-2.706, 1.188, 19.595], [-5.036, 7.366, 19.597], [-1.923, 8.119, 19.625], [-2.064, 3.897, 19.604], [1.03, 4.637, 19.555], [-5.17, 3.12, 19.61], [-7.444, 9.261, 19.507], [-4.372, 10.035, 19.548], [3.157, 7.602, 19.571], [-9.151, 4.533, 19.546], [0.112, 6.844, 19.591], [-6.087, 5.335, 19.57], [-2.98, 6.104, 19.568], [-0.283, 3.734, 21.346], [-8.74, 8.349, 21.34], [-3.391, 3.02, 21.395], [-5.68, 9.152, 21.376], [-2.645, 9.959, 21.406], [-10.534, 3.697, 21.525], [-7.421, 4.51, 21.496], [1.802, 6.749, 21.582], [-4.299, 5.285, 21.532], [-1.216, 6.009, 21.584], [-1.425, 1.737, 21.992], [-9.834, 6.307, 21.924], [-0.643, 8.7, 22.033], [-6.725, 7.117, 21.97], [-3.661, 7.932, 22.041], [3.311, 6.92, 23.398], [-8.9, 3.876, 23.275], [0.31, 6.181, 23.414], [-5.773, 4.689, 23.273], [-2.663, 5.451, 23.362], [-5.812, 9.381, 23.756], [-6.652, 2.581, 23.771], [-8.753, 8.458, 23.718], [-3.534, 3.296, 23.75], [-0.273, 3.874, 23.707], [-10.85, 4.828, 24.342], [-7.762, 5.561, 24.396], [1.262, 8.154, 24.283], [-4.758, 6.469, 24.361], [-1.792, 7.405, 24.3], [-1.561, 2.435, 24.895], [1.605, 3.064, 24.89], [-4.676, 1.721, 24.945], [-6.86, 7.685, 24.894], [-3.874, 8.581, 24.919], [-8.052, 10.317, 25.943], [-8.739, 3.36, 26.107], [0.486, 5.717, 25.835], [-5.596, 4.152, 26.109], [-2.474, 4.923, 25.896], [-5.475, 8.431, 26.683], [-2.428, 9.238, 26.693], [-8.495, 7.636, 26.623], [-3.187, 2.326, 26.678], [-0.063, 3.051, 26.602], [-10.724, 4.597, 26.73], [-7.606, 5.375, 26.784], [1.55, 7.714, 26.674], [-4.466, 6.186, 26.738], [-1.49, 6.946, 26.673], [-6.231, 10.58, 28.558], [-7.046, 3.655, 28.584], [2.23, 5.943, 28.487], [-3.992, 4.467, 28.5], [-0.781, 5.194, 28.444], [-0.925, 0.929, 28.526], [-9.367, 5.519, 28.577], [-0.195, 7.847, 28.554], [-6.283, 6.302, 28.617], [-3.195, 7.078, 28.639], [-7.229, 8.525, 28.554], [-4.189, 9.281, 28.643], [1.285, 3.888, 28.503], [-4.996, 2.371, 28.579], [-1.865, 3.162, 28.54]]}}], "notes_on_the_results": {"notes": ["the search could add or remove atoms at the chemical potentials given, as if from a reservoir, and the interface energy includes what that gained; had the two crystals been their only source, with pure elements left over, the same cells would give 1.49 J/m², or less if those elements reacted in turn"]}, "run_times": ["structure search with the learned potential PET-MAD, 2 runs (147 to 258 atoms): 1,307 to 1,556 s each on 16 vCPUs (AMD EPYC).", "r²SCAN relaxation in our DFT code (258 atoms): 1,342 s on 16 vCPUs (Intel Xeon).", "r²SCAN single point in our DFT code (258 atoms): 436 s on 60 vCPUs (AMD EPYC)."]}